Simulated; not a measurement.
{"formula": "Ho4Po3S4", "space_group": "C2/m", "property": "relaxed structure and formation energy", "method": {"name": "r²SCAN+rVV10", "program": "our DFT code", "known_error": "On compounds with a large volume per atom in our tests, it missed measured formation enthalpies by 0.06 eV per atom and volumes by 1.7% on average."}, "notes": ["DFT took every step of the relaxation. No distortion of lower symmetry was looked for, except any that an order of spins or orbitals brings, so the crystal may be unstable against one.", "The values with spin–orbit coupling rest on a further run, with no atom moved. All the others leave it out. In our tests on six compounds, our DFT code and VASP differed by 0.01 eV per atom on average in the coupling's effect on the formation energy.", "The hull is built from a list of measured and predicted phases of these elements, in the same method. Most of those were relaxed by a learned potential and then loosely by DFT, which in a few left the potential's cell as it was.", "The density takes Po's mass number as 209.", "A label such as Po1 counts that element's sites, in the structure's order.", "Our list of phases has no other structure of this formula, so none was compared.", "Nearly all the compounds of Po from which the hull is built are copies of like elements' compounds, so a missing competing phase is likelier than usual.", "Ho is calculated as trivalent, with its 4f electrons held in the core, so their moment and levels are left out. Its PAW file is pslibrary's, regenerated with an added f projector that was set by agreement with VASP.", "Holding 4f in the core leaves false steps in formation energy from one lanthanide to the next. The energy above the hull mostly cancels these steps. A frozen 4f shell overstates the lanthanides' contraction. In our r²SCAN tests against measured cells, insulators' volumes were typically 2% too large with Pr or Nd and 1 to 2% too small with Dy to Tm, against 0.5% too large with Y, La or Lu.", "Polonium has no stable isotope, so this crystal is radioactive.", "Without spin–orbit coupling, the gap in r²SCAN+rVV10 of a compound of Pb, Bi or Po can be far wider than the real one, as it is in PbTe and Bi₂Te₃.", "With spin–orbit coupling a gap in r²SCAN+rVV10 is usually too narrow, so it needn't be nearer the real one than the gap without.", "Its values with spin–orbit coupling are our DFT code's without it, plus the changes that VASP finds in r²SCAN, since our DFT code can't add it with our PAW files that hold 4f electrons in the core."], "structure": {"cell": {"a": 6.687, "b": 13.949, "c": 6.669, "beta": 102.42}, "sites": [["Ho", "8j", 0.236, 0.3374, 0.7425], ["Po", "2a", 0, 0, 0], ["Po", "4i", 0.3574, 0, 0.646], ["S", "4g", 0, 0.2794, 0], ["S", "4h", 0, 0.2124, 0.5]], "relaxed_in": "r²SCAN+rVV10", "before_relaxation": {"source": "a guess, made by putting other elements into another crystal's structure, with its cell estimated from like compounds, by learned potentials and a fit to DFT's volumes", "space_group": "C2/m", "cell": {"a": 6.743, "b": 13.984, "c": 6.732, "beta": 102.64}, "sites": [["Ho", "8j", 0.2396, 0.3386, 0.7439], ["Po", "2a", 0, 0, 0], ["Po", "4i", 0.3665, 0, 0.635], ["S", "4g", 0, 0.2823, 0], ["S", "4h", 0, 0.2116, 0.5]]}}, "values": {"formation_energy_eV_per_atom": -1.89, "energy_above_hull_meV_per_atom": 0, "band_gap_eV": 1.2, "gap_is_direct": true, "least_direct_gap_eV": 1.2, "density_g_per_cm3": 7.73, "volume_Å3_per_atom": 27.61, "magnetic_order_without_4f_moments": "none", "formation_energy_with_spin_orbit_eV_per_atom": -1.834, "band_gap_with_spin_orbit_eV": 0.97, "least_direct_gap_with_spin_orbit_eV": 0.97, "dimensions_of_bonding": 3, "is_polar": false, "nearest_neighbours_Å": {"Ho–S": 2.65, "Po–Po": 3.0, "Ho–Po": 3.15}, "neighbours": {"Ho": "4 S at 2.65 to 2.73 Å and 3 Po (1 at 3.15, 1 at 3.36 and 1 at 3.40 Å) [HoS₄, all to one side, with angles of 79, 81, 102 and 148°]", "Po1": "4 Ho at 3.15 Å [square]", "Po2": "1 Po at 3.00 Å and 4 Ho (2 at 3.36 and 2 at 3.40 Å)", "S1": "4 Ho (2 at 2.69 and 2 at 2.72 Å)", "S2": "4 Ho (2 at 2.65 and 2 at 2.73 Å)"}, "lowest_mixture_of_other_formulas": [{"formula": "Ho10Po7S10", "space_group": "P-1", "share_of_atoms": 0.982, "formation_energy_eV_per_atom": -1.918, "structure_is_by_analogy": true}, {"formula": "Po", "space_group": "P3_221", "share_of_atoms": 0.018, "formation_energy_eV_per_atom": -0.024, "lies_below_the_elements_reference": true, "structure_is_by_analogy": true}], "energy_above_that_mixture_meV_per_atom": -6}, "notes_on_the_results": {"notes": ["Through its 4 S, Ho shares edges with 4 Ho, and corners with 4 Ho (Ho–S–Ho 98 to 151°). That count leaves out Po.", "The formation energy is relative to hcp Ho (taken without spin, though weak 5d moments would lower that metal by about 20 meV per atom in r²SCAN with 4f frozen), simple cubic Po and orthorhombic S₈.", "The relaxed crystal is itself among the listed phases, one built by analogy with a form of Dy₄Te₃S₄.", "No moments survive from a start with parallel spins.", "The band gap is direct, at the zone-boundary point k = (0, 0, 0.5). Here k is in the reciprocal axes of the conventional cell.", "In VASP's r²SCAN, the gap with spin–orbit coupling is 0.98 eV, against 1.22 eV without it. Its band edges weren't searched for again with spin–orbit coupling, so its gap with that may be too wide."]}, "run_times": {"relaxation_and_ground_state": ["Our DFT code, r²SCAN+rVV10 single point (11 atoms, 36 k-points, spin-polarised): 31 s on 4 vCPUs (AMD EPYC).", "Our DFT code, r²SCAN+rVV10 single point (11 atoms, 135 k-points): 15 s on 16 vCPUs (Intel Xeon).", "Our DFT code, r²SCAN+rVV10 relaxation (11 atoms, 36 k-points, 9 steps): 64 s on 16 vCPUs (Intel Xeon).", "Our DFT code, r²SCAN+rVV10 single point with band energies (11 atoms, 36 k-points, bands at 80 k-points): 16 s on 16 vCPUs (Intel Xeon).", "Our DFT code, r²SCAN+rVV10 single point with band energies (11 atoms, 36 k-points, bands at 28 k-points): 16 s on 4 vCPUs (AMD EPYC)."]}}